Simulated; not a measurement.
{"material": "amorphous TeO₂", "defect": "holes trapped by the film itself, singly and as a closed-shell pair", "method": "These results are calculated by density functional theory, in the hybrid HSE06 unless a key names another functional. The film is modelled by 6 periodic cells, with no surface, which were chosen from 8 for a low energy and a wide gap. First the learned potential PET-MAD-S 1.6 quenched them from the melt at about 50 K/ps, with springs to keep hot anions from pairing. r²SCAN then aged each by keeping whichever of over 100 local disturbances lowered it, and r²SCAN+rVV10 relaxed it to zero stress. Plain r²SCAN then relaxed its atoms once more. Each site is one cell, with the deepest trap that was found in it at each charge. A pair can lie elsewhere than a single carrier, or switch several bonds, so U needn't be one trap's. Our plane-wave PAW DFT code relaxed each charge at fixed volume and spin, first in r²SCAN (500 eV) from distorted starts and from the neighbouring charges' structures, and then in HSE06 (450 eV) from the best of those, at Γ. Spin–orbit coupling and zero-point motion are left out. Charged cells have Kumagai and Oba's correction, and vertical levels that of Gake et al., both in our own code, with the film's dielectric constants from perturbation theory in r²SCAN, at Γ in one to three of its cells.", "known_error": "In our tests, mostly on vacancies, H and main-group guests in oxides and nitrides, a site's thermodynamic level in HSE06 moved by 0.05 eV in VASP at the same structures (root mean square), by 0.2 in a cell four times as large, and by 0.2 with 60% more starts, which moved a mean of six sites by 0.1. Most hardly moved, and a few by 1 eV or more. Those starts moved HSE06's vertical levels by 0.4 eV, and formation energies in both HSE06 and r²SCAN by 0.2, apart from two sites in Si₃N₄. Where we compared them, HSE06's gaps of such cells lay from about 1.5 eV under measured ones (SiO₂ and AlN) to about 1 over (Nb₂O₅), so whether a level near an edge is in a real film's gap isn't settled.", "check_against_measurements": "In HSE06, eleven vertical levels in amorphous oxides were 0.9 eV from measured absorption, photoemission and detrapping energies (root mean square), which misses our bar of 0.6, though an absorption also has the attraction that these leave out. The error in a change was 1.2 eV, against 2.1 for predicting none. HSE06's thermodynamic levels in two silicate glasses failed against redox potentials in melts: under 80% of pairs were in order, and changes were worse than predicting none. A melt compensates each charge and these cells don't, and the errors follow the defect's charge, by about 1 eV for each unit.", "definitions": "A level is the Fermi level at which two relaxed charges are equal in energy, whatever barrier lies between them. A vertical level keeps the atoms of its first charge, and has no attraction between electron and hole. Each method's edges are its own highest filled and lowest empty levels of the same cell with nothing added. They can be tail states, and they and the film's own traps can lie on the miscoordinated atoms that a fast quench leaves. U is the level at which a charge gains an electron less that at which it loses one. A carrier counts as spread if under about half of it lies in a sphere of 15 atoms' volume. So small a cell can't hold a shallow, hydrogen-like state. A state with no unpaired electron is spin-restricted. Each method has its own state of each charge, which is the lowest that it found, except that one with a spread carrier has to be 0.7 eV lower to count. Charges that weren't tried can be lower, as the film itself can trap further carriers. A bond is any contact within 0.45 Å of the covalent radii's sum that no third atom bridges at over 80°. An atom's spin or share is that in its Voronoi cell.", "charges_tried": ["+2", "+1", "0"], "site": "1 of 6", "the_host_cells_atoms_by_number_of_bonds_in_r2scan": {"O": {"1": 5, "2": 60, "3": 3}, "Te": {"3": 7, "4": 22, "5": 5}}, "structure_before_relaxing_made_from_the_r2scan_host": {"lattice_angstrom": [[11.894, 0.206, -0.217], [0.2, 11.79, -0.19], [-0.205, -0.193, 11.288]], "positions_angstrom": {"O1": [2.21, 4.46, 8.85], "O2": [6.53, 3.97, 1.9], "O3": [2.12, 2.69, 11.15], "O4": [11.1, 4.99, 8.81], "O5": [1.44, 1.17, 5.72], "O6": [6.13, 6.05, 4.78], "O7": [7.76, 10.68, 8.8], "O8": [3.47, 2.15, 4.01], "O9": [0.58, 11.64, 7.72], "O10": [4.04, 11.65, 2.13], "O11": [8.65, 6.11, 3.17], "O12": [6.96, 3.27, 10.67], "O13": [4.02, 6.39, 2.99], "O14": [11.91, 0.46, 3.12], "O15": [9.44, 11.64, 6.74], "O16": [11.29, 5.14, 3.7], "O17": [0.77, 2.65, 7.85], "O18": [10.37, 1.85, 8.34], "O19": [0.16, 1.11, 0.31], "O20": [1.53, 3.84, 5.08], "O21": [10.09, 8.66, 6.51], "O22": [5.46, 8.02, -0.39], "O23": [8.98, 9.39, 4.26], "O24": [7.73, 1.47, 8.66], "O25": [0.63, 7.56, 5.93], "O26": [10.71, 2.7, 3.74], "O27": [9.39, 2.39, 10.83], "O28": [6.33, 3.64, 8.11], "O29": [0.35, 8.3, 0.06], "O30": [11.64, 10.17, 4.73], "O31": [12.02, 7.44, 8.4], "O32": [8.0, 5.2, 6.69], "O33": [4.45, 2.4, 1.49], "O34": [3.13, 10.97, 8.52], "O35": [6.31, 9.31, 4.56], "O36": [0.74, 5.66, 11.02], "O37": [1.7, 5.24, 2.71], "O38": [11.4, 3.94, 1.26], "O39": [2.45, 9.65, 5.96], "O40": [6.12, 10.71, 0.48], "O41": [1.03, 10.29, 10.0], "O42": [5.08, 10.09, 6.92], "O43": [4.25, 8.02, 4.93], "O44": [8.81, 5.07, 0.49], "O45": [7.54, 7.85, 6.52], "O46": [4.6, 9.09, 2.47], "O47": [10.01, 6.34, 5.62], "O48": [10.79, 3.91, 6.27], "O49": [5.95, 3.59, 5.44], "O50": [4.11, 0.69, 6.38], "O51": [7.52, 6.53, 9.45], "O52": [8.77, 10.65, 0.3], "O53": [3.41, 1.8, 8.74], "O54": [6.19, 1.81, 3.61], "O55": [4.81, 6.1, 9.04], "O56": [1.64, 10.48, 1.33], "O57": [2.61, 7.63, 10.27], "O58": [3.59, 5.32, 0.14], "O59": [3.02, 0.16, 11.17], "O60": [1.59, 7.94, 3.24], "O61": [7.55, 11.6, 4.53], "O62": [8.55, 2.24, 5.02], "O63": [9.66, 8.86, 9.7], "O64": [9.25, 0.77, 2.26], "O65": [7.17, 1.32, 0.73], "O66": [2.77, 7.43, 7.61], "O67": [7.71, 7.5, 0.85], "O68": [11.44, 9.77, 2.12], "Te69": [6.1, 5.13, 6.54], "Te70": [9.26, 6.58, 1.53], "Te71": [10.16, 0.87, 3.9], "Te72": [7.91, 9.32, 10.11], "Te73": [1.35, 8.66, 7.29], "Te74": [10.76, 8.46, 4.71], "Te75": [4.12, 7.83, 9.1], "Te76": [2.84, 1.34, 1.45], "Te77": [12.37, 4.76, 7.45], "Te78": [7.64, 11.56, 1.57], "Te79": [4.21, 9.98, 5.25], "Te80": [1.49, 0.18, 9.62], "Te81": [2.44, 6.72, 0.54], "Te82": [5.63, 7.49, 3.6], "Te83": [6.3, 6.21, 10.78], "Te84": [2.8, 2.44, 5.76], "Te85": [0.64, 3.61, 3.24], "Te86": [5.13, 3.34, 3.06], "Te87": [1.01, 10.26, 3.34], "Te88": [6.88, 1.57, 5.43], "Te89": [11.19, 6.9, 9.94], "Te90": [11.53, 1.53, 6.77], "Te91": [3.37, 3.54, 10.01], "Te92": [9.76, 4.54, 4.77], "Te93": [4.47, 0.24, 8.17], "Te94": [7.79, 9.93, 5.64], "Te95": [7.96, 3.34, 9.02], "Te96": [9.04, 7.0, 7.18], "Te97": [11.92, 10.37, 0.14], "Te98": [2.41, 6.52, 4.06], "Te99": [9.42, 11.98, 8.54], "Te100": [8.15, 3.11, 1.05], "Te101": [4.36, 10.14, 0.96], "Te102": [11.28, 2.83, 10.88]}}, "gap_in_hse06_ev": 4.0, "gap_in_r2scan_ev": 3.18, "levels": [{"charges": "+2/+1", "above_valence_edge_in_hse06_ev": 1.8, "below_conduction_edge_in_hse06_ev": 2.2, "above_valence_edge_in_r2scan_ev": 1.24}, {"charges": "+1/0", "above_valence_edge_in_hse06_ev": 0.74, "below_conduction_edge_in_hse06_ev": 3.26, "above_valence_edge_in_r2scan_ev": 0.38}, {"charges": "+2/0", "above_valence_edge_in_hse06_ev": 1.27, "below_conduction_edge_in_hse06_ev": 2.73, "above_valence_edge_in_r2scan_ev": 0.81}], "vertical_levels": [{"from_charge": "+2", "to_charge": "+1", "above_valence_edge_in_hse06_ev": 3.53, "below_conduction_edge_in_hse06_ev": 0.47}, {"from_charge": "+1", "to_charge": "+2", "above_valence_edge_in_hse06_ev": 0.01, "below_conduction_edge_in_hse06_ev": 3.99}, {"from_charge": "+1", "to_charge": "0", "above_valence_edge_in_hse06_ev": 2.21, "below_conduction_edge_in_hse06_ev": 1.79}], "u_by_charge_in_hse06_ev": {"+1": -1.06}, "states_in_hse06": [{"charge": "+2", "unpaired_electrons": 0, "carriers": "bound", "lowest_of_the_charges_tried_at_fermi_levels": "below 1.27 eV", "correction_included_in_hse06_ev": 0.22, "trapped_pairs": [{"what": "two holes, on a Te that five or six short bonds show to be hexavalent", "mainly_on": [{"atom": "Te80", "bonds": "O at 1.87, O at 1.91, O at 1.94, O at 1.96, O at 1.97, O at 1.98 Å"}]}], "unpaired_electrons_tried_in_either_method": [0], "starts": {"HSE06": 2, "r²SCAN": 11}, "largest_force_ev_per_angstrom": 0.043, "relaxed_positions_of_atoms_that_moved_over_0.15_angstrom": {"O1": [2.09, 4.7, 8.81], "O3": [1.83, 2.96, 11.14], "O4": [11.02, 5.14, 8.71], "O5": [1.3, 1.29, 5.72], "O6": [5.97, 5.97, 4.81], "O8": [3.39, 2.03, 3.96], "O9": [0.72, 11.92, 8.01], "O15": [9.62, 11.61, 6.87], "O17": [0.74, 2.82, 7.91], "O19": [0.44, 1.16, -0.43], "O27": [9.53, 2.36, 10.85], "O34": [3.13, 10.72, 8.71], "O38": [11.57, 3.65, 1.2], "O44": [9.0, 5.06, 0.49], "O45": [7.54, 7.84, 6.35], "O50": [3.87, 0.59, 6.45], "O51": [7.5, 6.7, 9.45], "O53": [2.85, 1.39, 8.93], "O58": [3.5, 5.44, 0.08], "O59": [2.88, 0.25, 11.26], "O63": [9.76, 8.9, 9.85], "Te76": [2.87, 1.24, 1.73], "Te77": [12.31, 4.9, 7.38], "Te80": [1.62, 0.13, 9.76], "Te81": [2.29, 6.85, 0.51], "Te90": [11.5, 1.68, 6.9], "Te91": [3.1, 3.79, 10.1], "Te93": [4.32, 0.05, 8.17], "Te100": [8.32, 3.09, 0.97], "Te101": [4.49, 10.06, 0.93], "Te102": [11.4, 3.01, 10.69]}}, {"charge": "+1", "unpaired_electrons": 1, "carriers": "bound", "correction_included_in_hse06_ev": 0.06, "atoms_with_most_spin": [{"atom": "Te80", "spin": 0.25, "bonds": "O at 1.91, O at 1.98, O at 2.00, O at 2.06, O at 2.17, O at 2.33 Å"}, {"atom": "O19", "spin": 0.21, "bonds": "Te at 1.89, Te at 2.33 Å"}, {"atom": "O53", "spin": 0.18, "bonds": "Te at 2.00, Te at 2.17 Å"}, {"atom": "O9", "spin": 0.14, "bonds": "Te at 1.91, Te at 2.00 Å"}], "other_minima": [{"uncorrected_energy_over_this_in_hse06_ev": 0.22, "unpaired_electrons": 1}, {"uncorrected_energy_over_this_in_hse06_ev": 0.32, "unpaired_electrons": 1}], "unpaired_electrons_tried_in_either_method": [1], "starts": {"HSE06": 6, "r²SCAN": 7}, "largest_force_ev_per_angstrom": 0.03, "relaxed_positions_of_atoms_that_moved_over_0.15_angstrom": {"O1": [2.14, 4.6, 8.84], "O3": [1.94, 2.8, 11.13], "O9": [0.69, 11.83, 7.88], "O19": [0.25, 1.11, -0.05], "O34": [3.16, 10.81, 8.65], "O38": [11.46, 3.78, 1.26], "O50": [3.98, 0.59, 6.36], "O51": [7.53, 6.72, 9.45], "O53": [3.12, 1.5, 8.79], "O63": [9.74, 8.9, 9.82], "Te76": [2.86, 1.27, 1.62], "Te80": [1.63, 0.21, 9.7], "Te91": [3.19, 3.7, 10.1], "Te93": [4.39, 0.11, 8.13]}}, {"charge": "0", "unpaired_electrons": 0, "lowest_of_the_charges_tried_at_fermi_levels": "above 1.27 eV", "unpaired_electrons_tried_in_either_method": [0], "starts": {"HSE06": 2, "r²SCAN": 3}, "largest_force_ev_per_angstrom": 0.018, "relaxed_positions_of_atoms_that_moved_over_0.15_angstrom": {"O51": [7.54, 6.69, 9.44]}}]}